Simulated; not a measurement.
{"formula": "Ba2CuSi2O7", "space_group": "C2/c", "property": "infrared spectrum", "method": {"name": "r²SCAN, from the harmonic vibrations at Γ and the Born charges, with those charges from Berry phases, and with the electronic permittivity in HSE06", "program": "dft", "known_error": "In our tests of r²SCAN on 200 measured infrared and Raman lines of 41 crystals, half of the frequencies were within 1.6% and nine in ten within 7%, soft ones worst, but no intensity was compared with a measurement; none of those tests was on a magnet."}, "notes": ["In our tests HSE06's electronic permittivity was 5% below the measured one in MnO, and 7 to 25% below PBEsol+U's in four oxides.", "By symmetry, the optical modes are 17Ag + 19Bg, seen in Raman spectra alone; and 16Au + 17Bu, seen in infrared spectra alone.", "Only a few kinds of bond are examined in naming a mode's motion, so it may also stretch others.", "The lines are at their harmonic, transverse frequencies, and a negative one is imaginary. Stability away from Γ wasn't calculated. Intensities are areas, averaged over directions and for a mole of the formula as it's written. A relative one has the largest as 100, and is null where symmetry forbids the line. Brackets give the direction of the field that is absorbed. Only the main shares of the kinetic energy are given.", "The remaining notes are on the crystal's structure and ground state.", "A real form can lie above another if it is made at high pressure or temperature. DFT can also misrank two forms, as r²SCAN puts rutile above anatase, and hcp Co above bcc.", "r²SCAN can choose the wrong magnetic order, or give one to a crystal that really has none."], "caution": "Some of these results are doubtful; see the notes after them.", "values": {"infrared_active_lines": 33, "strongest_line_cm-1": 906, "its_intensity_km_per_mol": 1824, "total_intensity_km_per_mol": 7831, "highest_polar_longitudinal_frequency_cm-1": 1048, "lines": [{"frequency_cm-1": -27, "symmetry": "Bg", "relative_intensity": null, "raman_active": true, "kinetic_energy": "O 67%, Cu 25%", "motion": "bends Si₂O₇ groups"}, {"frequency_cm-1": 65, "symmetry": "Ag", "relative_intensity": null, "raman_active": true, "kinetic_energy": "O 55%, Ba 28%"}, {"frequency_cm-1": 70, "symmetry": "Au (∥ b)", "relative_intensity": 0, "raman_active": false, "kinetic_energy": "Ba 93%"}, {"frequency_cm-1": 79, "symmetry": "Ag", "relative_intensity": null, "raman_active": true, "kinetic_energy": "Ba 65%, Cu 30%"}, {"frequency_cm-1": 79, "symmetry": "Bu (⊥ b)", "relative_intensity": 1, "raman_active": false, "kinetic_energy": "Ba 74%, O 18%"}, {"frequency_cm-1": 82, "symmetry": "Ag", "relative_intensity": null, "raman_active": true, "kinetic_energy": "Ba 66%, O 17%"}, {"frequency_cm-1": 84, "symmetry": "Bg", "relative_intensity": null, "raman_active": true, "kinetic_energy": "Ba 97%"}, {"frequency_cm-1": 85, "symmetry": "Bu (⊥ b)", "relative_intensity": 2, "raman_active": false, "kinetic_energy": "O 75%"}, {"frequency_cm-1": 91, "symmetry": "Bg", "relative_intensity": null, "raman_active": true, "kinetic_energy": "Ba 80%"}, {"frequency_cm-1": 98, "symmetry": "Ag", "relative_intensity": null, "raman_active": true, "kinetic_energy": "Ba 77%, O 18%"}, {"frequency_cm-1": 104, "symmetry": "Bu (⊥ b)", "relative_intensity": 6, "raman_active": false, "kinetic_energy": "Ba 45%, O 23%, Cu 22%"}, {"frequency_cm-1": 107, "symmetry": "Au (∥ b)", "relative_intensity": 0, "raman_active": false, "kinetic_energy": "Cu 58%, Ba 31%"}, {"frequency_cm-1": 108, "symmetry": "Bg", "relative_intensity": null, "raman_active": true, "kinetic_energy": "Ba 91%"}, {"frequency_cm-1": 110, "symmetry": "Bu (⊥ b)", "relative_intensity": 6, "raman_active": false, "kinetic_energy": "Ba 44%, O 34%"}, {"frequency_cm-1": 115, "symmetry": "Ag", "relative_intensity": null, "raman_active": true, "kinetic_energy": "Ba 47%, Cu 40%"}, {"frequency_cm-1": 121, "symmetry": "Au (∥ b)", "relative_intensity": 3, "raman_active": false, "kinetic_energy": "Ba 69%, Cu 23%"}, {"frequency_cm-1": 140, "symmetry": "Bg", "relative_intensity": null, "raman_active": true, "kinetic_energy": "Cu 33%, O 33%, Si 20%"}, {"frequency_cm-1": 152, "symmetry": "Au (∥ b)", "relative_intensity": 17, "raman_active": false, "kinetic_energy": "O 44%, Ba 41%"}, {"frequency_cm-1": 163, "symmetry": "Ag", "relative_intensity": null, "raman_active": true, "kinetic_energy": "O 83%", "motion": "bends Si₂O₇ groups"}, {"frequency_cm-1": 164, "symmetry": "Bg", "relative_intensity": null, "raman_active": true, "kinetic_energy": "O 60%, Cu 16%, Si 15%", "motion": "turns Si₂O₇ groups"}, {"frequency_cm-1": 166, "symmetry": "Au (∥ b)", "relative_intensity": 0, "raman_active": false, "kinetic_energy": "O 80%, Si 17%"}, {"frequency_cm-1": 178, "symmetry": "Bu (⊥ b)", "relative_intensity": 5, "raman_active": false, "kinetic_energy": "O 70%", "motion": "turns Si₂O₇ groups"}, {"frequency_cm-1": 180, "symmetry": "Bu (⊥ b)", "relative_intensity": 8, "raman_active": false, "kinetic_energy": "O 77%"}, {"frequency_cm-1": 181, "symmetry": "Ag", "relative_intensity": null, "raman_active": true, "kinetic_energy": "O 65%, Si 26%", "motion": "shifts Si₂O₇ groups"}, {"frequency_cm-1": 185, "symmetry": "Bg", "relative_intensity": null, "raman_active": true, "kinetic_energy": "O 67%, Si 26%", "motion": "shifts Si₂O₇ groups"}, {"frequency_cm-1": 213, "symmetry": "Au (∥ b)", "relative_intensity": 1, "raman_active": false, "kinetic_energy": "O 81%", "motion": "bends Si₂O₇ groups"}, {"frequency_cm-1": 215, "symmetry": "Bg", "relative_intensity": null, "raman_active": true, "kinetic_energy": "O 55%, Cu 37%"}, {"frequency_cm-1": 234, "symmetry": "Ag", "relative_intensity": null, "raman_active": true, "kinetic_energy": "O 84%", "motion": "bends Si₂O₇ groups"}, {"frequency_cm-1": 235, "symmetry": "Au (∥ b)", "relative_intensity": 0, "raman_active": false, "kinetic_energy": "O 94%", "motion": "bends Si₂O₇ groups"}, {"frequency_cm-1": 260, "symmetry": "Bg", "relative_intensity": null, "raman_active": true, "kinetic_energy": "O 69%, Cu 27%"}, {"frequency_cm-1": 264, "symmetry": "Bu (⊥ b)", "relative_intensity": 14, "raman_active": false, "kinetic_energy": "O 53%, Cu 44%"}, {"frequency_cm-1": 272, "symmetry": "Bg", "relative_intensity": null, "raman_active": true, "kinetic_energy": "O 40%, Cu 39%, Si 20%"}, {"frequency_cm-1": 281, "symmetry": "Bu (⊥ b)", "relative_intensity": 15, "raman_active": false, "kinetic_energy": "Cu 43%, O 33%, Si 23%"}, {"frequency_cm-1": 290, "symmetry": "Bg", "relative_intensity": null, "raman_active": true, "kinetic_energy": "O 97%", "motion": "bends Si₂O₇ groups"}, {"frequency_cm-1": 319, "symmetry": "Au (∥ b)", "relative_intensity": 0, "raman_active": false, "kinetic_energy": "O 97%", "motion": "bends Si₂O₇ groups"}, {"frequency_cm-1": 330, "symmetry": "Ag", "relative_intensity": null, "raman_active": true, "kinetic_energy": "O 95%", "motion": "bends Si₂O₇ groups"}, {"frequency_cm-1": 341, "symmetry": "Bu (⊥ b)", "relative_intensity": 0, "raman_active": false, "kinetic_energy": "O 85%", "motion": "bends Si₂O₇ groups"}, {"frequency_cm-1": 378, "symmetry": "Ag", "relative_intensity": null, "raman_active": true, "kinetic_energy": "O 97%", "motion": "bends Si₂O₇ groups"}, {"frequency_cm-1": 402, "symmetry": "Bu (⊥ b)", "relative_intensity": 20, "raman_active": false, "kinetic_energy": "O 82%, Si 16%", "motion": "bends Si₂O₇ groups"}, {"frequency_cm-1": 403, "symmetry": "Bg", "relative_intensity": null, "raman_active": true, "kinetic_energy": "O 93%", "motion": "bends Si₂O₇ groups"}, {"frequency_cm-1": 424, "symmetry": "Au (∥ b)", "relative_intensity": 3, "raman_active": false, "kinetic_energy": "O 92%", "motion": "bends Si₂O₇ groups"}, {"frequency_cm-1": 438, "symmetry": "Bu (⊥ b)", "relative_intensity": 39, "raman_active": false, "kinetic_energy": "O 71%, Si 29%", "motion": "bends Si₂O₇ groups"}, {"frequency_cm-1": 446, "symmetry": "Au (∥ b)", "relative_intensity": 4, "raman_active": false, "kinetic_energy": "O 98%", "motion": "bends Si₂O₇ groups"}, {"frequency_cm-1": 448, "symmetry": "Ag", "relative_intensity": null, "raman_active": true, "kinetic_energy": "O 77%, Si 22%", "motion": "bends Si₂O₇ groups"}, {"frequency_cm-1": 470, "symmetry": "Bg", "relative_intensity": null, "raman_active": true, "kinetic_energy": "O 64%, Si 32%", "motion": "bends Si₂O₇ groups"}, {"frequency_cm-1": 476, "symmetry": "Ag", "relative_intensity": null, "raman_active": true, "kinetic_energy": "O 83%, Si 16%", "motion": "bends Si₂O₇ groups"}, {"frequency_cm-1": 476, "symmetry": "Au (∥ b)", "relative_intensity": 0, "raman_active": false, "kinetic_energy": "O 67%, Si 33%", "motion": "bends Si₂O₇ groups"}, {"frequency_cm-1": 503, "symmetry": "Bu (⊥ b)", "relative_intensity": 2, "raman_active": false, "kinetic_energy": "O 71%, Si 23%", "motion": "bends Si₂O₇ groups"}, {"frequency_cm-1": 511, "symmetry": "Bg", "relative_intensity": null, "raman_active": true, "kinetic_energy": "O 75%, Si 22%", "motion": "bends Si₂O₇ groups"}, {"frequency_cm-1": 528, "symmetry": "Bu (⊥ b)", "relative_intensity": 11, "raman_active": false, "kinetic_energy": "O 78%, Si 18%", "motion": "bends Si₂O₇ groups"}, {"frequency_cm-1": 530, "symmetry": "Au (∥ b)", "relative_intensity": 6, "raman_active": false, "kinetic_energy": "O 67%, Si 32%", "motion": "bends Si₂O₇ groups"}, {"frequency_cm-1": 537, "symmetry": "Bg", "relative_intensity": null, "raman_active": true, "kinetic_energy": "O 77%, Si 17%", "motion": "bends Si₂O₇ groups"}, {"frequency_cm-1": 547, "symmetry": "Ag", "relative_intensity": null, "raman_active": true, "kinetic_energy": "O 68%, Si 32%", "motion": "bends Si₂O₇ groups"}, {"frequency_cm-1": 634, "symmetry": "Au (∥ b)", "relative_intensity": 5, "raman_active": false, "kinetic_energy": "Si 50%, O 50%", "motion": "stretches Si–O symmetrically"}, {"frequency_cm-1": 648, "symmetry": "Ag", "relative_intensity": null, "raman_active": true, "kinetic_energy": "Si 51%, O 49%", "motion": "stretches Si–O symmetrically"}, {"frequency_cm-1": 824, "symmetry": "Bu (⊥ b)", "relative_intensity": 56, "raman_active": false, "kinetic_energy": "O 84%, Si 16%", "motion": "stretches Si–O"}, {"frequency_cm-1": 825, "symmetry": "Bg", "relative_intensity": null, "raman_active": true, "kinetic_energy": "O 84%, Si 16%", "motion": "stretches Si–O"}, {"frequency_cm-1": 906, "symmetry": "Au (∥ b)", "relative_intensity": 2, "raman_active": false, "kinetic_energy": "O 80%, Si 20%", "motion": "stretches Si–O symmetrically"}, {"frequency_cm-1": 906, "symmetry": "Bu (⊥ b)", "relative_intensity": 100, "raman_active": false, "kinetic_energy": "O 56%, Si 44%", "motion": "stretches Si–O antisymmetrically"}, {"frequency_cm-1": 909, "symmetry": "Ag", "relative_intensity": null, "raman_active": true, "kinetic_energy": "O 81%, Si 19%", "motion": "stretches Si–O symmetrically"}, {"frequency_cm-1": 914, "symmetry": "Bg", "relative_intensity": null, "raman_active": true, "kinetic_energy": "O 56%, Si 44%", "motion": "stretches Si–O antisymmetrically"}, {"frequency_cm-1": 922, "symmetry": "Ag", "relative_intensity": null, "raman_active": true, "kinetic_energy": "O 59%, Si 41%", "motion": "stretches Si–O antisymmetrically"}, {"frequency_cm-1": 948, "symmetry": "Bu (⊥ b)", "relative_intensity": 33, "raman_active": false, "kinetic_energy": "O 86%", "motion": "stretches Si–O antisymmetrically"}, {"frequency_cm-1": 952, "symmetry": "Bg", "relative_intensity": null, "raman_active": true, "kinetic_energy": "O 82%, Si 18%", "motion": "stretches Si–O antisymmetrically"}, {"frequency_cm-1": 976, "symmetry": "Au (∥ b)", "relative_intensity": 48, "raman_active": false, "kinetic_energy": "O 54%, Si 46%", "motion": "stretches Si–O antisymmetrically"}, {"frequency_cm-1": 980, "symmetry": "Bu (⊥ b)", "relative_intensity": 0, "raman_active": false, "kinetic_energy": "O 58%, Si 42%", "motion": "stretches Si–O antisymmetrically"}, {"frequency_cm-1": 986, "symmetry": "Bg", "relative_intensity": null, "raman_active": true, "kinetic_energy": "O 60%, Si 40%", "motion": "stretches Si–O antisymmetrically"}, {"frequency_cm-1": 993, "symmetry": "Au (∥ b)", "relative_intensity": 21, "raman_active": false, "kinetic_energy": "O 58%, Si 42%", "motion": "stretches Si–O antisymmetrically"}, {"frequency_cm-1": 1000, "symmetry": "Ag", "relative_intensity": null, "raman_active": true, "kinetic_energy": "O 54%, Si 46%", "motion": "stretches Si–O antisymmetrically"}]}, "structure": {"cell": {"a": 8.64, "b": 10.428, "c": 8.48, "beta": 109.4}, "sites": [["Ba", "8f", 0.23, 0.0433, 0.4692], ["Cu", "4e", 0, 0.7419, 0.25], ["Si", "8f", 0.1155, 0.2679, 0.1421], ["O", "4e", 0, 0.3258, 0.25], ["O", "8f", 0.0494, 0.3432, 0.9648], ["O", "8f", 0.1006, 0.1147, 0.1317], ["O", "8f", 0.2026, 0.1807, 0.7486]], "relaxed_in": "r²SCAN", "starting_structure": "a calculated one from the Materials Project"}, "ground_state": {"method": "r²SCAN", "program": "dft", "energy_above_hull_meV_per_atom": 34, "magnetic_order": "antiferromagnetic"}, "notes_on_the_results": {"notes": ["The Born charges, as means over directions and each element's atoms, are 2.68 for Ba, 1.97 for Cu, 3.16 for Si and −1.95 for O. A line's dipole needn't follow from the mean Born charges, since their principal values run from 1.23 to 2.36 for Cu and from −3.38 to −1.38 for O.", "The lowest vibration at Γ, at 27i cm⁻¹, is too near zero to tell whether the crystal would distort.", "The remaining notes are on the crystal's structure and ground state.", "Another structure of this formula, a measured one (COD 9014399) in space group P-42_1m, lies 10 meV per atom below the crystal.", "Without a U, the gap in r²SCAN of a compound with moments on an open d shell can be several times too narrow."]}, "run_times": {"this_property": ["r²SCAN finite-difference Γ-point phonons with their ground state (24 atoms, 84 k-points, spin-polarised): 85 min on 16 vCPUs (AMD EPYC).", "r²SCAN single point with Berry-phase polarisation, 39 runs (24 atoms, 180 k-points, spin-polarised): 3.6 to 8.1 min each on 16 vCPUs (AMD EPYC), summing to 3.5 h.", "HSE06 single point (24 atoms, 30 k-points, spin-polarised): 1.8 min on 16 vCPUs (AMD EPYC).", "HSE06 DFPT permittivity and Born charges with their ground state (24 atoms, 30 k-points, spin-polarised): 39 min on 32 vCPUs (AMD EPYC).", "Together these used 101 vCPU-hours."]}}